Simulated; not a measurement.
{"formula": "Ba6IrPdAu2", "space_group": "R3", "property": "electric field gradients and quadrupole couplings", "method": {"name": "r²SCAN", "program": "our DFT code", "known_error": "These runs use's own PAW data, which differ from the ground state's."}, "notes": ["The gradients are for atoms at rest. Vzz is the tensor's principal value of largest size. A coupling is the size of eQVzz/h, for the isotope's tabulated quadrupole moment Q (Stone, IAEA, INDC(NDS)-0833, 2021). A site's number counts its element's sites in the structure's order.", "Spin–orbit coupling is left out, which can move the gradients at and beside Ir and Au. In our tests it moved some heavy elements' by next to nothing, and Bi's in Bi₂Se₃ by over half."], "caution": "Some of these results are doubtful; see the notes after them.", "structure": {"cell": {"a": 7.98, "c": 22.334}, "sites": [["Ba", "9b", 0.0059, 0.3649, 0], ["Ba", "9b", 0.0362, 0.6868, 0.8383], ["Ir", "3a", 0, 0, 0.2566], ["Pd", "3a", 0, 0, 0.7555], ["Au", "3a", 0, 0, 0.0718], ["Au", "3a", 0, 0, 0.5759]], "relaxed_in": "r²SCAN", "starting_structure": "a calculated one from the Alexandria database"}, "values": {"sites": {"Ba1": {"Vzz_1e21_V_per_m2": 5.54, "asymmetry": 0.99, "isotope": "137Ba", "quadrupole_coupling_size_MHz": 31.6, "highest_NQR_line_MHz": 18.2}, "Ba2": {"Vzz_1e21_V_per_m2": 6.03, "asymmetry": 0.93, "isotope": "137Ba", "quadrupole_coupling_size_MHz": 34.4, "highest_NQR_line_MHz": 19.5}, "Ir": {"Vzz_1e21_V_per_m2": -0.8, "asymmetry": 0.0, "isotope": "191Ir", "quadrupole_coupling_size_MHz": 15.8, "highest_NQR_line_MHz": 7.9}, "Pd": {"Vzz_1e21_V_per_m2": -0.44, "asymmetry": 0.0, "isotope": "105Pd", "quadrupole_coupling_size_MHz": 7.04, "highest_NQR_line_MHz": 2.11}, "Au1": {"Vzz_1e21_V_per_m2": -7.55, "asymmetry": 0.0, "Vzz_axis": "along c", "isotope": "197Au", "quadrupole_coupling_size_MHz": 99.9, "highest_NQR_line_MHz": 49.9}, "Au2": {"Vzz_1e21_V_per_m2": -5.68, "asymmetry": 0.0, "Vzz_axis": "along c", "isotope": "197Au", "quadrupole_coupling_size_MHz": 75.1, "highest_NQR_line_MHz": 37.5}}}, "ground_state": {"method": "r²SCAN", "program": "our DFT code", "energy_above_hull_meV_per_atom": null, "magnetic_order": "none"}, "notes_on_the_results": {"notes": ["By Löwdin's projections in our DFT code, Au1's d orbitals hold 9.73 electrons, and dxy + dx²−y² − (dxz + dyz)/2 − dz² is 0.00, with z along the axis of Vzz; Au2's d orbitals hold 9.72 electrons, and dxy + dx²−y² − (dxz + dyz)/2 − dz² is −0.01, with z along the axis of Vzz. These counts move charge from anions to cations, so they compare only between sites with like neighbours, and to about 0.03 electron. A positive imbalance makes Vzz more positive, but uneven p orbitals, which aren't counted, often outweigh it.", "The gradient at Pd is what is left of large parts that cancel. In our repeats of gradients over 0.3 × 10²¹ V/m² that passed our other checks, our DFT code's and VASP's sizes differed by over a quarter at 3 of 36 sites of Pd.", "The gradient at Au1 and Au2 is less sure than the known error says. Those of linear gold(I) were 11 to 38% too small, and those of square-planar gold(III) up to 1.9 mm/s off, most of all where the measured one is near zero.", "The gradient at Ir is less sure than the known error says.", "At Ba1, Ba2, Ir and Pd, a coarser mesh of k-points may change the gradient by up to a quarter, or by 0.04 × 10²¹ V/m² where it is small.", "Where the asymmetry is near 1, Vzz's sign and axis say little.", "The remaining notes are on the crystal's structure and ground state.", "We don't give the energy above the hull, which is in doubt."]}, "run_times": {"this_property": ["Our DFT code, r²SCAN single point with electric field gradients (10 atoms, 11×11×11 k-mesh): 5.3 min on 16 vCPUs (Intel Xeon).", "Our DFT code, r²SCAN single point with electric field gradients on a coarser k-mesh as a check (10 atoms, 448 k-points): 3.7 min on 4 vCPUs (Intel Xeon).", "Our DFT code, r²SCAN single point (10 atoms, 245 k-points): 21 s on 16 vCPUs (AMD EPYC).", "Together these used 1.8 vCPU-hours."]}}